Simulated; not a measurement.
{"series": "Core levels of the products of the adsorption of AlMe2(OiPr) on the metals, nitrides and oxides that meet in selective deposition", "what_changes": "the surface", "about": "These values are gathered from the members' own records, and the series may have further members that aren't given here. A pair of members is compared in the methods that have both. The methods disagree on it if two put it in opposite orders, each by more than any stated margin, and it's otherwise too close to tell if one is within that margin. Signs are counted likewise. A percentage is null where the mean size is within the margin. Agreement between methods doesn't show that they're right.", "quantities": [{"quantity": "Al 2p3/2 binding energy from the Fermi level, in eV", "methods_and_checks": ["Plane-wave PAW DFT in VASP 6.6.1, as the difference of total energies with and without a core hole, corrected on a surface for the hole's periodic images. Each functional takes the same structure, which r²SCAN+rVV10 in our DFT code relaxed, mostly from a learned potential's proposal. Each element's binding energies are tied to one measured line, so the functionals' agreement on their size shows little, and it's their changes between members that test them. The runs have a frozen core, and on our test molecules r²SCAN's 2p shifts of Al, Si, P and S were on average 6 to 7% larger than all-electron PySCF's, by up to 0.6 eV, and some metals' were off by as large a share or more. A small shift whose initial- and final-state parts nearly cancel can be off by a larger one. A member with unlike atoms of an element gives the sort that its note names. Unless the quantity names an element, that atom can be of another element from one member to the next, as the one that binds comes first. Outside metals each face has its own zero, its vacuum level, so a change of binding energy between faces includes that of their potentials, and spectra wouldn't show it as it stands. Members can differ in their site and coverage, and their own records have the known errors."], "members": [{"member": "bare Ru(0001)", "note": "2p3/2 of Al in C4H10AlO, bonded to O and C, and to 2 Ru of the surface; its sort is unchecked against measurements", "r²SCAN": 72.5, "RPBE": 72.56, "PBEsol": 72.54}, {"member": "bare Mo(110)", "note": "2p3/2 of Al in C4H10AlO, bonded to O and C, and to 2 Mo of the surface; its sort is unchecked against measurements", "r²SCAN": 72.53, "RPBE": 72.59, "PBEsol": 72.6}, {"member": "Mo(110), with half a layer of O in threefold hollows (2×1)", "note": "2p3/2 of Al in C4H10AlO, bonded to O and C, and to 2 O of the surface; its sort is unchecked against measurements", "r²SCAN": 74.1, "RPBE": 74.1, "PBEsol": 73.97}, {"member": "bare W(110)", "note": "2p3/2 of Al in C4H10AlO, bonded to O and C, and to 2 W of the surface; its sort is unchecked against measurements", "r²SCAN": 72.58, "RPBE": 72.65, "PBEsol": 72.65}, {"member": "TiN(111), with a full layer of O in the places of the next N, and H on one O in three", "note": "2p3/2 of Al in C5H14AlO, bonded to O and 2 C, and to O of the surface; its own record has a doubt; its sort is unchecked against measurements. With a hole in every cell the work function is under 2 eV, so the species probably draws too many electrons.", "r²SCAN": 74.09, "RPBE": 74.07, "PBEsol": 73.91}], "agreement": {"margin": 0.1, "all methods": {"on_each_member's_sign": {"agree": 5, "disagree": 0}, "on_each_pair's_order": {"agree": 6, "disagree": 0, "too_close_to_tell": 4}}, "RPBE against r²SCAN": {"on_each_member's_sign": {"agree": 5, "disagree": 0}, "on_each_pair's_order": {"agree": 6, "disagree": 0, "too_close_to_tell": 4}, "mean_difference": 0.034, "mean_absolute_difference_as_percent_of_the_mean_size": 0.1, "mean_absolute_difference_in_changes_between_members_as_percent_of_their_mean_size": 5.0}, "PBEsol against r²SCAN": {"on_each_member's_sign": {"agree": 5, "disagree": 0}, "on_each_pair's_order": {"agree": 6, "disagree": 0, "too_close_to_tell": 4}, "mean_difference": -0.026, "mean_absolute_difference_as_percent_of_the_mean_size": 0.1, "mean_absolute_difference_in_changes_between_members_as_percent_of_their_mean_size": 14.7}}}, {"quantity": "shift from free AlMe2(OiPr)'s Al bonded to O and 2 C, in eV", "methods_and_checks": ["Plane-wave PAW DFT in VASP 6.6.1, as the difference of total energies with and without a core hole, corrected on a surface for the hole's periodic images. Each functional takes the same structure, which r²SCAN+rVV10 in our DFT code relaxed, mostly from a learned potential's proposal. Each element's binding energies are tied to one measured line, so the functionals' agreement on their size shows little, and it's their changes between members that test them. The runs have a frozen core, and on our test molecules r²SCAN's 2p shifts of Al, Si, P and S were on average 6 to 7% larger than all-electron PySCF's, by up to 0.6 eV, and some metals' were off by as large a share or more. A small shift whose initial- and final-state parts nearly cancel can be off by a larger one. A member with unlike atoms of an element gives the sort that its note names. Unless the quantity names an element, that atom can be of another element from one member to the next, as the one that binds comes first. Outside metals each face has its own zero, its vacuum level, so a change of binding energy between faces includes that of their potentials, and spectra wouldn't show it as it stands. Members can differ in their site and coverage, and their own records have the known errors."], "members": [{"member": "bare Ru(0001)", "note": "2p3/2 of Al in C4H10AlO, bonded to O and C, and to 2 Ru of the surface; counted from free AlMe2(OiPr)'s Al bonded to O and 2 C; its sort is unchecked against measurements", "r²SCAN": -1.89, "RPBE": -1.92, "PBEsol": -1.66}, {"member": "bare Mo(110)", "note": "2p3/2 of Al in C4H10AlO, bonded to O and C, and to 2 Mo of the surface; counted from free AlMe2(OiPr)'s Al bonded to O and 2 C; its sort is unchecked against measurements", "r²SCAN": -2.27, "RPBE": -2.3, "PBEsol": -2.03}, {"member": "Mo(110), with half a layer of O in threefold hollows (2×1)", "note": "2p3/2 of Al in C4H10AlO, bonded to O and C, and to 2 O of the surface; counted from free AlMe2(OiPr)'s Al bonded to O and 2 C; its sort is unchecked against measurements", "r²SCAN": -0.25, "RPBE": -0.35, "PBEsol": -0.25}, {"member": "bare W(110)", "note": "2p3/2 of Al in C4H10AlO, bonded to O and C, and to 2 W of the surface; counted from free AlMe2(OiPr)'s Al bonded to O and 2 C; its sort is unchecked against measurements", "r²SCAN": -1.94, "RPBE": -2.01, "PBEsol": -1.81}, {"member": "TiN(111), with a full layer of O in the places of the next N, and H on one O in three", "note": "2p3/2 of Al in C5H14AlO, bonded to O and 2 C, and to O of the surface; counted from free AlMe2(OiPr)'s Al bonded to O and 2 C; its own record has a doubt; its sort is unchecked against measurements. With a hole in every cell the work function is under 2 eV, so the species probably draws too many electrons.", "r²SCAN": -1.87, "RPBE": -1.92, "PBEsol": -1.91}, {"member": "Si(100)-(2×1), with one H on each dimer atom", "note": "2p3/2 of Al in C5H13AlO, bonded to O and 2 C, and to Si of the surface; counted from free AlMe2(OiPr)'s Al bonded to O and 2 C; its sort is unchecked against measurements", "r²SCAN": -2.03, "HSE06": -2.09, "PBEsol": -2.03}, {"member": "amorphous SiO₂ with 4.1 OH per nm²", "note": "2p3/2 of Al in C4H10AlO, bonded to O and C, and to O of the surface; counted from free AlMe2(OiPr)'s Al bonded to O and 2 C; its sort is unchecked against measurements", "r²SCAN": 0.85, "HSE06": 0.88, "PBEsol": 0.75}], "agreement": {"margin": 0.1, "all methods": {"on_each_member's_sign": {"agree": 7, "disagree": 0}, "on_each_pair's_order": {"agree": 16, "disagree": 0, "too_close_to_tell": 5}}, "PBEsol against r²SCAN": {"on_each_member's_sign": {"agree": 7, "disagree": 0}, "on_each_pair's_order": {"agree": 16, "disagree": 0, "too_close_to_tell": 5}, "mean_difference": 0.0657, "mean_absolute_difference_as_percent_of_the_mean_size": 6.7, "mean_absolute_difference_in_changes_between_members_as_percent_of_their_mean_size": 13.0}, "RPBE against r²SCAN": {"on_each_member's_sign": {"agree": 5, "disagree": 0}, "on_each_pair's_order": {"agree": 7, "disagree": 0, "too_close_to_tell": 3}, "mean_difference": -0.056, "mean_absolute_difference_as_percent_of_the_mean_size": 3.4, "mean_absolute_difference_in_changes_between_members_as_percent_of_their_mean_size": 4.4}, "HSE06 against r²SCAN": {"on_each_member's_sign": {"agree": 2, "disagree": 0}, "on_each_pair's_order": {"agree": 1, "disagree": 0}, "mean_difference": -0.015, "mean_absolute_difference_as_percent_of_the_mean_size": 3.1, "mean_absolute_difference_in_changes_between_members_as_percent_of_their_mean_size": 3.1}}}, {"quantity": "O 1s binding energy from the Fermi level, in eV", "methods_and_checks": ["Plane-wave PAW DFT in VASP 6.6.1, as the difference of total energies with and without a core hole, corrected on a surface for the hole's periodic images. Each functional takes the same structure, which r²SCAN+rVV10 in our DFT code relaxed, mostly from a learned potential's proposal. Each element's binding energies are tied to one measured line, so the functionals' agreement on their size shows little, and it's their changes between members that test them. The runs have a frozen core, and on our test molecules r²SCAN's 2p shifts of Al, Si, P and S were on average 6 to 7% larger than all-electron PySCF's, by up to 0.6 eV, and some metals' were off by as large a share or more. A small shift whose initial- and final-state parts nearly cancel can be off by a larger one. A member with unlike atoms of an element gives the sort that its note names. Unless the quantity names an element, that atom can be of another element from one member to the next, as the one that binds comes first. Outside metals each face has its own zero, its vacuum level, so a change of binding energy between faces includes that of their potentials, and spectra wouldn't show it as it stands. Members can differ in their site and coverage, and their own records have the known errors."], "members": [{"member": "bare Ru(0001)", "note": "1s of O in C4H10AlO, bonded to C and Al, and to Ru of the surface; its sort is unchecked against measurements", "r²SCAN": 531.12, "RPBE": 531.12, "PBEsol": 531.27}, {"member": "bare Mo(110)", "note": "1s of O in C4H10AlO, bonded to C and Al, and to 2 Mo of the surface; its sort is unchecked against measurements", "r²SCAN": 532.09, "RPBE": 532.06, "PBEsol": 532.25}, {"member": "Mo(110), with half a layer of O in threefold hollows (2×1)", "note": "1s of O in C4H10AlO, bonded to C and Al, and to Mo of the surface; its sort is unchecked against measurements", "r²SCAN": 531.7, "RPBE": 531.67, "PBEsol": 531.81}, {"member": "bare W(110)", "note": "1s of O in C4H10AlO, bonded to C and Al, and to W of the surface; its sort is unchecked against measurements", "r²SCAN": 531.59, "RPBE": 531.59, "PBEsol": 531.76}, {"member": "TiN(111), with a full layer of O in the places of the next N, and H on one O in three", "note": "1s of O in C5H14AlO, bonded to H, C and Al; its own record has a doubt; its sort is unchecked against measurements. With a hole in every cell the work function is under 2 eV, so the species probably draws too many electrons.", "r²SCAN": 533.69, "RPBE": 533.66, "PBEsol": 533.64}], "agreement": {"margin": 0.1, "all methods": {"on_each_member's_sign": {"agree": 5, "disagree": 0}, "on_each_pair's_order": {"agree": 9, "disagree": 0, "too_close_to_tell": 1}}, "RPBE against r²SCAN": {"on_each_member's_sign": {"agree": 5, "disagree": 0}, "on_each_pair's_order": {"agree": 9, "disagree": 0, "too_close_to_tell": 1}, "mean_difference": -0.018, "mean_absolute_difference_as_percent_of_the_mean_size": 0.0, "mean_absolute_difference_in_changes_between_members_as_percent_of_their_mean_size": 1.6}, "PBEsol against r²SCAN": {"on_each_member's_sign": {"agree": 5, "disagree": 0}, "on_each_pair's_order": {"agree": 9, "disagree": 0, "too_close_to_tell": 1}, "mean_difference": 0.108, "mean_absolute_difference_as_percent_of_the_mean_size": 0.0, "mean_absolute_difference_in_changes_between_members_as_percent_of_their_mean_size": 8.7}}}, {"quantity": "shift from free AlMe2(OiPr)'s O bonded to C and Al, in eV", "methods_and_checks": ["Plane-wave PAW DFT in VASP 6.6.1, as the difference of total energies with and without a core hole, corrected on a surface for the hole's periodic images. Each functional takes the same structure, which r²SCAN+rVV10 in our DFT code relaxed, mostly from a learned potential's proposal. Each element's binding energies are tied to one measured line, so the functionals' agreement on their size shows little, and it's their changes between members that test them. The runs have a frozen core, and on our test molecules r²SCAN's 2p shifts of Al, Si, P and S were on average 6 to 7% larger than all-electron PySCF's, by up to 0.6 eV, and some metals' were off by as large a share or more. A small shift whose initial- and final-state parts nearly cancel can be off by a larger one. A member with unlike atoms of an element gives the sort that its note names. Unless the quantity names an element, that atom can be of another element from one member to the next, as the one that binds comes first. Outside metals each face has its own zero, its vacuum level, so a change of binding energy between faces includes that of their potentials, and spectra wouldn't show it as it stands. Members can differ in their site and coverage, and their own records have the known errors."], "members": [{"member": "bare Ru(0001)", "note": "1s of O in C4H10AlO, bonded to C and Al, and to Ru of the surface; counted from free AlMe2(OiPr)'s O bonded to C and Al; its sort is unchecked against measurements", "r²SCAN": -0.63, "RPBE": -0.71, "PBEsol": -0.48}, {"member": "bare Mo(110)", "note": "1s of O in C4H10AlO, bonded to C and Al, and to 2 Mo of the surface; counted from free AlMe2(OiPr)'s O bonded to C and Al; its sort is unchecked against measurements", "RPBE": -0.19, "PBEsol": 0.06}, {"member": "Mo(110), with half a layer of O in threefold hollows (2×1)", "note": "1s of O in C4H10AlO, bonded to C and Al, and to Mo of the surface; counted from free AlMe2(OiPr)'s O bonded to C and Al; its sort is unchecked against measurements", "r²SCAN": -0.01, "RPBE": -0.12, "PBEsol": 0.04}, {"member": "bare W(110)", "note": "1s of O in C4H10AlO, bonded to C and Al, and to W of the surface; counted from free AlMe2(OiPr)'s O bonded to C and Al; its sort is unchecked against measurements", "r²SCAN": -0.29, "RPBE": -0.42, "PBEsol": -0.25}, {"member": "TiN(111), with a full layer of O in the places of the next N, and H on one O in three", "note": "1s of O in C5H14AlO, bonded to H, C and Al; counted from free AlMe2(OiPr)'s O bonded to C and Al; its own record has a doubt; its sort is unchecked against measurements. With a hole in every cell the work function is under 2 eV, so the species probably draws too many electrons.", "r²SCAN": 0.37, "RPBE": 0.31, "PBEsol": 0.28}, {"member": "Si(100)-(2×1), with one H on each dimer atom", "note": "1s of O in C5H13AlO, bonded to C and Al, and to Si of the surface; counted from free AlMe2(OiPr)'s O bonded to C and Al; its sort is unchecked against measurements", "r²SCAN": 0.86, "HSE06": 0.86, "PBEsol": 0.74}, {"member": "amorphous SiO₂ with 4.1 OH per nm²", "note": "1s of O in C4H10AlO, bonded to C and Al; counted from free AlMe2(OiPr)'s O bonded to C and Al; its sort is unchecked against measurements", "r²SCAN": 0.64, "HSE06": 0.66, "PBEsol": 0.61}]}, {"quantity": "C 1s binding energy from the Fermi level, in eV", "methods_and_checks": ["Plane-wave PAW DFT in VASP 6.6.1, as the difference of total energies with and without a core hole, corrected on a surface for the hole's periodic images. Each functional takes the same structure, which r²SCAN+rVV10 in our DFT code relaxed, mostly from a learned potential's proposal. Each element's binding energies are tied to one measured line, so the functionals' agreement on their size shows little, and it's their changes between members that test them. The runs have a frozen core, and on our test molecules r²SCAN's 2p shifts of Al, Si, P and S were on average 6 to 7% larger than all-electron PySCF's, by up to 0.6 eV, and some metals' were off by as large a share or more. A small shift whose initial- and final-state parts nearly cancel can be off by a larger one. A member with unlike atoms of an element gives the sort that its note names. Unless the quantity names an element, that atom can be of another element from one member to the next, as the one that binds comes first. Outside metals each face has its own zero, its vacuum level, so a change of binding energy between faces includes that of their potentials, and spectra wouldn't show it as it stands. Members can differ in their site and coverage, and their own records have the known errors."], "members": [{"member": "bare Ru(0001)", "note": "1s of C in CH3, bonded to 3 H, and to 3 Ru of the surface; its sort is unchecked against measurements", "r²SCAN": 284.15, "RPBE": 284.22, "PBEsol": 284.27}, {"member": "bare Mo(110)", "note": "1s of C in CH3, bonded to 3 H, and to 3 Mo of the surface; its sort is unchecked against measurements", "r²SCAN": 284.26, "RPBE": 284.32, "PBEsol": 284.37}, {"member": "Mo(110), with half a layer of O in threefold hollows (2×1)", "note": "1s of C in CH3, bonded to 3 H, and to 3 Mo of the surface; its sort is unchecked against measurements", "r²SCAN": 283.82, "RPBE": 283.91, "PBEsol": 283.96}, {"member": "bare W(110)", "note": "1s of C in CH3, bonded to 3 H, and to 3 W of the surface; its sort is unchecked against measurements", "r²SCAN": 284.4, "RPBE": 284.46, "PBEsol": 284.51}, {"member": "TiN(111), with a full layer of O in the places of the next N, and H on one O in three", "note": "1s of C in C5H14AlO, bonded to 3 H and Al; its own record has a doubt; its sort is unchecked against measurements. With a hole in every cell the work function is under 2 eV, so the species probably draws too many electrons.", "r²SCAN": 284.51, "RPBE": 284.49, "PBEsol": 284.49}], "agreement": {"margin": 0.1, "all methods": {"on_each_member's_sign": {"agree": 5, "disagree": 0}, "on_each_pair's_order": {"agree": 8, "disagree": 0, "too_close_to_tell": 2}}, "RPBE against r²SCAN": {"on_each_member's_sign": {"agree": 5, "disagree": 0}, "on_each_pair's_order": {"agree": 8, "disagree": 0, "too_close_to_tell": 2}, "mean_difference": 0.052, "mean_absolute_difference_as_percent_of_the_mean_size": 0.0, "mean_absolute_difference_in_changes_between_members_as_percent_of_their_mean_size": 14.1}, "PBEsol against r²SCAN": {"on_each_member's_sign": {"agree": 5, "disagree": 0}, "on_each_pair's_order": {"agree": 8, "disagree": 0, "too_close_to_tell": 2}, "mean_difference": 0.092, "mean_absolute_difference_as_percent_of_the_mean_size": 0.0, "mean_absolute_difference_in_changes_between_members_as_percent_of_their_mean_size": 20.2}}}, {"quantity": "shift from free AlMe2(OiPr)'s C bonded to 3 H and Al, in eV", "methods_and_checks": ["Plane-wave PAW DFT in VASP 6.6.1, as the difference of total energies with and without a core hole, corrected on a surface for the hole's periodic images. Each functional takes the same structure, which r²SCAN+rVV10 in our DFT code relaxed, mostly from a learned potential's proposal. Each element's binding energies are tied to one measured line, so the functionals' agreement on their size shows little, and it's their changes between members that test them. The runs have a frozen core, and on our test molecules r²SCAN's 2p shifts of Al, Si, P and S were on average 6 to 7% larger than all-electron PySCF's, by up to 0.6 eV, and some metals' were off by as large a share or more. A small shift whose initial- and final-state parts nearly cancel can be off by a larger one. A member with unlike atoms of an element gives the sort that its note names. Unless the quantity names an element, that atom can be of another element from one member to the next, as the one that binds comes first. Outside metals each face has its own zero, its vacuum level, so a change of binding energy between faces includes that of their potentials, and spectra wouldn't show it as it stands. Members can differ in their site and coverage, and their own records have the known errors."], "members": [{"member": "bare Ru(0001)", "note": "1s of C in CH3, bonded to 3 H, and to 3 Ru of the surface; counted from free AlMe2(OiPr)'s C bonded to 3 H and Al; its sort is unchecked against measurements", "r²SCAN": -0.38, "RPBE": -0.48, "PBEsol": -0.23}, {"member": "bare Mo(110)", "note": "1s of C in CH3, bonded to 3 H, and to 3 Mo of the surface; counted from free AlMe2(OiPr)'s C bonded to 3 H and Al; its sort is unchecked against measurements", "r²SCAN": -0.68, "RPBE": -0.8, "PBEsol": -0.57}, {"member": "Mo(110), with half a layer of O in threefold hollows (2×1)", "note": "1s of C in CH3, bonded to 3 H, and to 3 Mo of the surface; counted from free AlMe2(OiPr)'s C bonded to 3 H and Al; its sort is unchecked against measurements", "r²SCAN": -0.66, "RPBE": -0.76, "PBEsol": -0.56}, {"member": "bare W(110)", "note": "1s of C in CH3, bonded to 3 H, and to 3 W of the surface; counted from free AlMe2(OiPr)'s C bonded to 3 H and Al; its sort is unchecked against measurements", "r²SCAN": -0.27, "RPBE": -0.42, "PBEsol": -0.25}, {"member": "TiN(111), with a full layer of O in the places of the next N, and H on one O in three", "note": "1s of C in C5H14AlO, bonded to 3 H and Al; counted from free AlMe2(OiPr)'s C bonded to 3 H and Al; its own record has a doubt; its sort is unchecked against measurements. With a hole in every cell the work function is under 2 eV, so the species probably draws too many electrons.", "r²SCAN": -1.59, "RPBE": -1.72, "PBEsol": -1.63}, {"member": "Si(100)-(2×1), with one H on each dimer atom", "note": "1s of C in C5H13AlO, bonded to 3 H and Al; counted from free AlMe2(OiPr)'s C bonded to 3 H and Al; its sort is unchecked against measurements", "r²SCAN": -1.67, "HSE06": -1.7, "PBEsol": -1.7}, {"member": "amorphous SiO₂ with 4.1 OH per nm²", "note": "1s of C in CH3, bonded to 3 H, and to Si of the surface; counted from free AlMe2(OiPr)'s C bonded to 3 H and Al; its sort is unchecked against measurements", "r²SCAN": 0.58, "HSE06": 0.6, "PBEsol": 0.45}], "agreement": {"margin": 0.1, "all methods": {"on_each_member's_sign": {"agree": 7, "disagree": 0}, "on_each_pair's_order": {"agree": 18, "disagree": 0, "too_close_to_tell": 3}}, "PBEsol against r²SCAN": {"on_each_member's_sign": {"agree": 7, "disagree": 0}, "on_each_pair's_order": {"agree": 18, "disagree": 0, "too_close_to_tell": 3}, "mean_difference": 0.0257, "mean_absolute_difference_as_percent_of_the_mean_size": 9.9, "mean_absolute_difference_in_changes_between_members_as_percent_of_their_mean_size": 13.1}, "RPBE against r²SCAN": {"on_each_member's_sign": {"agree": 5, "disagree": 0}, "on_each_pair's_order": {"agree": 8, "disagree": 0, "too_close_to_tell": 2}, "mean_difference": -0.12, "mean_absolute_difference_as_percent_of_the_mean_size": 16.8, "mean_absolute_difference_in_changes_between_members_as_percent_of_their_mean_size": 4.4}, "HSE06 against r²SCAN": {"on_each_member's_sign": {"agree": 2, "disagree": 0}, "on_each_pair's_order": {"agree": 1, "disagree": 0}, "mean_difference": -0.005, "mean_absolute_difference_as_percent_of_the_mean_size": 2.2, "mean_absolute_difference_in_changes_between_members_as_percent_of_their_mean_size": 2.2}}}, {"quantity": "shift from free AlMe2(OiPr)'s C bonded to H, O and 2 C, in eV", "methods_and_checks": ["Plane-wave PAW DFT in VASP 6.6.1, as the difference of total energies with and without a core hole, corrected on a surface for the hole's periodic images. Each functional takes the same structure, which r²SCAN+rVV10 in our DFT code relaxed, mostly from a learned potential's proposal. Each element's binding energies are tied to one measured line, so the functionals' agreement on their size shows little, and it's their changes between members that test them. The runs have a frozen core, and on our test molecules r²SCAN's 2p shifts of Al, Si, P and S were on average 6 to 7% larger than all-electron PySCF's, by up to 0.6 eV, and some metals' were off by as large a share or more. A small shift whose initial- and final-state parts nearly cancel can be off by a larger one. A member with unlike atoms of an element gives the sort that its note names. Unless the quantity names an element, that atom can be of another element from one member to the next, as the one that binds comes first. Outside metals each face has its own zero, its vacuum level, so a change of binding energy between faces includes that of their potentials, and spectra wouldn't show it as it stands. Members can differ in their site and coverage, and their own records have the known errors."], "members": [{"member": "bare Ru(0001)", "note": "1s of C in C4H10AlO, bonded to H, O and 2 C; counted from free AlMe2(OiPr)'s C bonded to H, O and 2 C; its sort is unchecked against measurements", "r²SCAN": -0.88, "RPBE": -1.0, "PBEsol": -0.84}, {"member": "bare Mo(110)", "note": "1s of C in C4H10AlO, bonded to H, O and 2 C; counted from free AlMe2(OiPr)'s C bonded to H, O and 2 C; its sort is unchecked against measurements", "r²SCAN": -0.53, "RPBE": -0.7, "PBEsol": -0.51}, {"member": "Mo(110), with half a layer of O in threefold hollows (2×1)", "note": "1s of C in C4H10AlO, bonded to H, O and 2 C; counted from free AlMe2(OiPr)'s C bonded to H, O and 2 C; its sort is unchecked against measurements", "r²SCAN": -0.35, "RPBE": -0.48, "PBEsol": -0.37}, {"member": "bare W(110)", "note": "1s of C in C4H10AlO, bonded to H, O and 2 C; counted from free AlMe2(OiPr)'s C bonded to H, O and 2 C; its sort is unchecked against measurements", "r²SCAN": -0.38, "RPBE": -0.55, "PBEsol": -0.43}, {"member": "TiN(111), with a full layer of O in the places of the next N, and H on one O in three", "note": "1s of C in C5H14AlO, bonded to H, O and 2 C; counted from free AlMe2(OiPr)'s C bonded to H, O and 2 C; its own record has a doubt; its sort is unchecked against measurements. With a hole in every cell the work function is under 2 eV, so the species probably draws too many electrons.", "r²SCAN": -0.42, "RPBE": -0.58, "PBEsol": -0.53}, {"member": "Si(100)-(2×1), with one H on each dimer atom", "note": "1s of C in C5H13AlO, bonded to H, O and 2 C; counted from free AlMe2(OiPr)'s C bonded to H, O and 2 C; its own record has a doubt; its sort is unchecked against measurements. Its energy was slow to settle, probably as electrons drifted into a level that the hole pulls down, so every functional's value may include some or all of that transfer.", "HSE06": -0.04, "PBEsol": -0.2}, {"member": "amorphous SiO₂ with 4.1 OH per nm²", "note": "1s of C in C4H10AlO, bonded to H, O and 2 C; counted from free AlMe2(OiPr)'s C bonded to H, O and 2 C; its sort is unchecked against measurements", "r²SCAN": 0.24, "HSE06": 0.27, "PBEsol": 0.2}]}, {"quantity": "shift from free AlMe2(OiPr)'s C bonded to 3 H and C, in eV", "methods_and_checks": ["Plane-wave PAW DFT in VASP 6.6.1, as the difference of total energies with and without a core hole, corrected on a surface for the hole's periodic images. Each functional takes the same structure, which r²SCAN+rVV10 in our DFT code relaxed, mostly from a learned potential's proposal. Each element's binding energies are tied to one measured line, so the functionals' agreement on their size shows little, and it's their changes between members that test them. The runs have a frozen core, and on our test molecules r²SCAN's 2p shifts of Al, Si, P and S were on average 6 to 7% larger than all-electron PySCF's, by up to 0.6 eV, and some metals' were off by as large a share or more. A small shift whose initial- and final-state parts nearly cancel can be off by a larger one. A member with unlike atoms of an element gives the sort that its note names. Unless the quantity names an element, that atom can be of another element from one member to the next, as the one that binds comes first. Outside metals each face has its own zero, its vacuum level, so a change of binding energy between faces includes that of their potentials, and spectra wouldn't show it as it stands. Members can differ in their site and coverage, and their own records have the known errors."], "members": [{"member": "bare Ru(0001)", "note": "1s of C in C4H10AlO, bonded to 3 H and C; counted from free AlMe2(OiPr)'s C bonded to 3 H and C; its own record has a doubt; its sort is unchecked against measurements", "r²SCAN": -0.33, "RPBE": -0.44, "PBEsol": -0.3}, {"member": "bare Mo(110)", "note": "1s of C in C4H10AlO, bonded to 3 H and C; the mean of 1 at -0.45 and 1 at -0.88 in r²SCAN; counted from free AlMe2(OiPr)'s C bonded to 3 H and C; its sort is unchecked against measurements", "r²SCAN": -0.67, "RPBE": -0.83, "PBEsol": -0.65}, {"member": "Mo(110), with half a layer of O in threefold hollows (2×1)", "note": "1s of C in C4H10AlO, bonded to 3 H and C; counted from free AlMe2(OiPr)'s C bonded to 3 H and C; its own record has a doubt; its sort is unchecked against measurements. With a hole in every cell the work function is under 2 eV, so the species probably draws too many electrons.", "r²SCAN": -0.07, "RPBE": -0.11, "PBEsol": -0.05}, {"member": "bare W(110)", "note": "1s of C in C4H10AlO, bonded to 3 H and C; counted from free AlMe2(OiPr)'s C bonded to 3 H and C; its sort is unchecked against measurements", "r²SCAN": -0.59, "RPBE": -0.76, "PBEsol": -0.65}, {"member": "TiN(111), with a full layer of O in the places of the next N, and H on one O in three", "note": "1s of C in C5H14AlO, bonded to 3 H and C; counted from free AlMe2(OiPr)'s C bonded to 3 H and C; its own record has a doubt; its sort is unchecked against measurements. With a hole in every cell the work function is under 2 eV, so the species probably draws too many electrons.", "r²SCAN": -0.91, "RPBE": -1.09, "PBEsol": -1.0}, {"member": "Si(100)-(2×1), with one H on each dimer atom", "note": "1s of C in C5H13AlO, bonded to 3 H and C; counted from free AlMe2(OiPr)'s C bonded to 3 H and C; its sort is unchecked against measurements", "r²SCAN": -0.37, "HSE06": -0.39, "PBEsol": -0.47}, {"member": "amorphous SiO₂ with 4.1 OH per nm²", "note": "1s of C in C4H10AlO, bonded to 3 H and C; counted from free AlMe2(OiPr)'s C bonded to 3 H and C; its sort is unchecked against measurements", "r²SCAN": 0.02, "HSE06": 0.04, "PBEsol": -0.03}], "agreement": {"margin": 0.1, "all methods": {"on_each_member's_sign": {"agree": 5, "disagree": 0, "too_close_to_tell": 2}, "on_each_pair's_order": {"agree": 18, "disagree": 0, "too_close_to_tell": 3}}, "PBEsol against r²SCAN": {"on_each_member's_sign": {"agree": 5, "disagree": 0, "too_close_to_tell": 2}, "on_each_pair's_order": {"agree": 18, "disagree": 0, "too_close_to_tell": 3}, "mean_difference": -0.0329, "mean_absolute_difference_as_percent_of_the_mean_size": 12.5, "mean_absolute_difference_in_changes_between_members_as_percent_of_their_mean_size": 16.2}, "RPBE against r²SCAN": {"on_each_member's_sign": {"agree": 4, "disagree": 0, "too_close_to_tell": 1}, "on_each_pair's_order": {"agree": 9, "disagree": 0, "too_close_to_tell": 1}, "mean_difference": -0.132, "mean_absolute_difference_as_percent_of_the_mean_size": 25.7, "mean_absolute_difference_in_changes_between_members_as_percent_of_their_mean_size": 16.8}, "HSE06 against r²SCAN": {"on_each_member's_sign": {"agree": 1, "disagree": 0, "too_close_to_tell": 1}, "on_each_pair's_order": {"agree": 1, "disagree": 0}, "mean_difference": 0.0, "mean_absolute_difference_as_percent_of_the_mean_size": 10.3, "mean_absolute_difference_in_changes_between_members_as_percent_of_their_mean_size": 10.3}}}, {"quantity": "shift from the substrate's own line, of a surface atom that the species has changed, in eV", "methods_and_checks": ["Plane-wave PAW DFT in VASP 6.6.1, as the difference of total energies with and without a core hole, corrected on a surface for the hole's periodic images. Each functional takes the same structure, which r²SCAN+rVV10 in our DFT code relaxed, mostly from a learned potential's proposal. Each element's binding energies are tied to one measured line, so the functionals' agreement on their size shows little, and it's their changes between members that test them. The runs have a frozen core, and on our test molecules r²SCAN's 2p shifts of Al, Si, P and S were on average 6 to 7% larger than all-electron PySCF's, by up to 0.6 eV, and some metals' were off by as large a share or more. A small shift whose initial- and final-state parts nearly cancel can be off by a larger one. A member with unlike atoms of an element gives the sort that its note names. Unless the quantity names an element, that atom can be of another element from one member to the next, as the one that binds comes first. Outside metals each face has its own zero, its vacuum level, so a change of binding energy between faces includes that of their potentials, and spectra wouldn't show it as it stands. Members can differ in their site and coverage, and their own records have the known errors."], "members": [{"member": "bare Ru(0001)", "note": "3d5/2 of surface Ru bonded to 9 Ru, and to O of the species; its sort is unchecked against measurements", "r²SCAN": -0.07, "RPBE": -0.07, "PBEsol": -0.05}, {"member": "bare Mo(110)", "note": "3d5/2 of surface Mo bonded to 10 Mo, and to C of the species; its sort is unchecked against measurements", "r²SCAN": -0.14, "RPBE": -0.16, "PBEsol": -0.16}, {"member": "Mo(110), with half a layer of O in threefold hollows (2×1)", "note": "3d5/2 of surface Mo bonded to O and 10 Mo, and to C of the species; its sort is unchecked against measurements", "r²SCAN": 0.09, "RPBE": 0.06, "PBEsol": 0.07}, {"member": "bare W(110)", "note": "4f7/2 of surface W bonded to 10 W, and to O of the species; its sort is unchecked against measurements", "r²SCAN": 0.12, "RPBE": 0.11, "PBEsol": 0.12}, {"member": "Si(100)-(2×1), with one H on each dimer atom", "note": "2p3/2 of surface Si bonded to H and 2 Si, and to O of the species; its sort is unchecked against measurements", "r²SCAN": 1.44, "HSE06": 1.45, "PBEsol": 1.26}, {"member": "amorphous SiO₂ with 4.1 OH per nm²", "note": "2p3/2 of surface Si bonded to 3 O, and to C of the species; its sort is unchecked against measurements", "r²SCAN": -0.67, "HSE06": -0.67, "PBEsol": -0.61}], "agreement": {"margin": 0.1, "all methods": {"on_each_member's_sign": {"agree": 4, "disagree": 0, "too_close_to_tell": 2}, "on_each_pair's_order": {"agree": 13, "disagree": 0, "too_close_to_tell": 2}}, "PBEsol against r²SCAN": {"on_each_member's_sign": {"agree": 4, "disagree": 0, "too_close_to_tell": 2}, "on_each_pair's_order": {"agree": 13, "disagree": 0, "too_close_to_tell": 2}, "mean_difference": -0.0233, "mean_absolute_difference_as_percent_of_the_mean_size": 11.9, "mean_absolute_difference_in_changes_between_members_as_percent_of_their_mean_size": 11.7}, "RPBE against r²SCAN": {"on_each_member's_sign": {"agree": 2, "disagree": 0, "too_close_to_tell": 2}, "on_each_pair's_order": {"agree": 4, "disagree": 0, "too_close_to_tell": 2}, "mean_difference": -0.015, "mean_absolute_difference_as_percent_of_the_mean_size": 14.3, "mean_absolute_difference_in_changes_between_members_as_percent_of_their_mean_size": 10.6}, "HSE06 against r²SCAN": {"on_each_member's_sign": {"agree": 2, "disagree": 0}, "on_each_pair's_order": {"agree": 1, "disagree": 0}, "mean_difference": 0.005, "mean_absolute_difference_as_percent_of_the_mean_size": 0.5, "mean_absolute_difference_in_changes_between_members_as_percent_of_their_mean_size": 0.5}}}, {"quantity": "Al 2p3/2 binding energy from the clean face's vacuum level, in eV", "methods_and_checks": ["Plane-wave PAW DFT in VASP 6.6.1, as the difference of total energies with and without a core hole, corrected on a surface for the hole's periodic images. Each functional takes the same structure, which r²SCAN+rVV10 in our DFT code relaxed, mostly from a learned potential's proposal. Each element's binding energies are tied to one measured line, so the functionals' agreement on their size shows little, and it's their changes between members that test them. The runs have a frozen core, and on our test molecules r²SCAN's 2p shifts of Al, Si, P and S were on average 6 to 7% larger than all-electron PySCF's, by up to 0.6 eV, and some metals' were off by as large a share or more. A small shift whose initial- and final-state parts nearly cancel can be off by a larger one. A member with unlike atoms of an element gives the sort that its note names. Unless the quantity names an element, that atom can be of another element from one member to the next, as the one that binds comes first. Outside metals each face has its own zero, its vacuum level, so a change of binding energy between faces includes that of their potentials, and spectra wouldn't show it as it stands. Members can differ in their site and coverage, and their own records have the known errors."], "members": [{"member": "Si(100)-(2×1), with one H on each dimer atom", "note": "2p3/2 of Al in C5H13AlO, bonded to O and 2 C, and to Si of the surface; its sort is unchecked against measurements", "r²SCAN": 77.41, "HSE06": 77.33, "PBEsol": 77.34}, {"member": "amorphous SiO₂ with 4.1 OH per nm²", "note": "2p3/2 of Al in C4H10AlO, bonded to O and C, and to O of the surface; its sort is unchecked against measurements", "r²SCAN": 80.29, "HSE06": 80.31, "PBEsol": 80.12}], "agreement": {"margin": 0.1, "all methods": {"on_each_member's_sign": {"agree": 2, "disagree": 0}, "on_each_pair's_order": {"agree": 1, "disagree": 0}}, "HSE06 against r²SCAN": {"on_each_member's_sign": {"agree": 2, "disagree": 0}, "on_each_pair's_order": {"agree": 1, "disagree": 0}, "mean_difference": -0.03, "mean_absolute_difference_as_percent_of_the_mean_size": 0.1, "mean_absolute_difference_in_changes_between_members_as_percent_of_their_mean_size": 3.5}, "PBEsol against r²SCAN": {"on_each_member's_sign": {"agree": 2, "disagree": 0}, "on_each_pair's_order": {"agree": 1, "disagree": 0}, "mean_difference": -0.12, "mean_absolute_difference_as_percent_of_the_mean_size": 0.2, "mean_absolute_difference_in_changes_between_members_as_percent_of_their_mean_size": 3.5}}}, {"quantity": "O 1s binding energy from the clean face's vacuum level, in eV", "methods_and_checks": ["Plane-wave PAW DFT in VASP 6.6.1, as the difference of total energies with and without a core hole, corrected on a surface for the hole's periodic images. Each functional takes the same structure, which r²SCAN+rVV10 in our DFT code relaxed, mostly from a learned potential's proposal. Each element's binding energies are tied to one measured line, so the functionals' agreement on their size shows little, and it's their changes between members that test them. The runs have a frozen core, and on our test molecules r²SCAN's 2p shifts of Al, Si, P and S were on average 6 to 7% larger than all-electron PySCF's, by up to 0.6 eV, and some metals' were off by as large a share or more. A small shift whose initial- and final-state parts nearly cancel can be off by a larger one. A member with unlike atoms of an element gives the sort that its note names. Unless the quantity names an element, that atom can be of another element from one member to the next, as the one that binds comes first. Outside metals each face has its own zero, its vacuum level, so a change of binding energy between faces includes that of their potentials, and spectra wouldn't show it as it stands. Members can differ in their site and coverage, and their own records have the known errors."], "members": [{"member": "Si(100)-(2×1), with one H on each dimer atom", "note": "1s of O in C5H13AlO, bonded to C and Al, and to Si of the surface; its sort is unchecked against measurements", "r²SCAN": 537.65, "HSE06": 537.61, "PBEsol": 537.66}, {"member": "amorphous SiO₂ with 4.1 OH per nm²", "note": "1s of O in C4H10AlO, bonded to C and Al; its sort is unchecked against measurements", "r²SCAN": 537.44, "HSE06": 537.41, "PBEsol": 537.53}], "agreement": {"margin": 0.1, "all methods": {"on_each_member's_sign": {"agree": 2, "disagree": 0}, "on_each_pair's_order": {"agree": 1, "disagree": 0}}, "HSE06 against r²SCAN": {"on_each_member's_sign": {"agree": 2, "disagree": 0}, "on_each_pair's_order": {"agree": 1, "disagree": 0}, "mean_difference": -0.035, "mean_absolute_difference_as_percent_of_the_mean_size": 0.0, "mean_absolute_difference_in_changes_between_members_as_percent_of_their_mean_size": 4.8}, "PBEsol against r²SCAN": {"on_each_member's_sign": {"agree": 2, "disagree": 0}, "on_each_pair's_order": {"agree": 1, "disagree": 0}, "mean_difference": 0.05, "mean_absolute_difference_as_percent_of_the_mean_size": 0.0, "mean_absolute_difference_in_changes_between_members_as_percent_of_their_mean_size": 38.1}}}, {"quantity": "C 1s binding energy from the clean face's vacuum level, in eV", "methods_and_checks": ["Plane-wave PAW DFT in VASP 6.6.1, as the difference of total energies with and without a core hole, corrected on a surface for the hole's periodic images. Each functional takes the same structure, which r²SCAN+rVV10 in our DFT code relaxed, mostly from a learned potential's proposal. Each element's binding energies are tied to one measured line, so the functionals' agreement on their size shows little, and it's their changes between members that test them. The runs have a frozen core, and on our test molecules r²SCAN's 2p shifts of Al, Si, P and S were on average 6 to 7% larger than all-electron PySCF's, by up to 0.6 eV, and some metals' were off by as large a share or more. A small shift whose initial- and final-state parts nearly cancel can be off by a larger one. A member with unlike atoms of an element gives the sort that its note names. Unless the quantity names an element, that atom can be of another element from one member to the next, as the one that binds comes first. Outside metals each face has its own zero, its vacuum level, so a change of binding energy between faces includes that of their potentials, and spectra wouldn't show it as it stands. Members can differ in their site and coverage, and their own records have the known errors."], "members": [{"member": "Si(100)-(2×1), with one H on each dimer atom", "note": "1s of C in C5H13AlO, bonded to H, O and 2 C; its own record has a doubt; its sort is unchecked against measurements. Its energy was slow to settle, probably as electrons drifted into a level that the hole pulls down, so every functional's value may include some or all of that transfer.", "HSE06": 291.9, "PBEsol": 291.74}, {"member": "amorphous SiO₂ with 4.1 OH per nm²", "note": "1s of C in CH3, bonded to 3 H, and to Si of the surface; its sort is unchecked against measurements", "r²SCAN": 290.16, "HSE06": 290.22, "PBEsol": 290.12}]}]}